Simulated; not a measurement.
{"step": "MoO(C6H6)* → Mo(C6H6)* + O*", "abbreviations": {"C6H6": "benzene, C6H6"}, "face": "Mo(110)", "about": "Part of a network of reactions for the thermal atomic layer deposition of Mo on itself. The slab was cut from the crystal at rev-vdW-DF2's lattice (a = 3.149 Å), and is 6.7 Å thick, with its lowest 50% of atoms held. In rev-vdW-DF2's tests of this slab with Cl, CO and an adatom, a finer k-mesh than the energies' moved an energy of adsorption by up to 0.03 eV (1.5%), a wider cell (where the site was the same) by 0.02 eV (0.8%), and more held layers by 0.02 eV (0.9%), where the percentages are of those energies' mean size. ", "method": "Plane-wave PAW DFT in our DFT code. rev-vdW-DF2 made the structures and vibrations, from starts that learned potentials proposed, and r²SCAN+rVV10, optB88-vdW and RPBE are single points on those structures. optB88-vdW is close kin to rev-vdW-DF2, so their agreement shows little, and RPBE has no dispersion, so it binds large fragments too weakly. A star marks what is adsorbed. Each fragment is alone in its cell on a clean face, where a film that grows is crowded and rough. Energies are electronic, with no zero-point energy unless they say so. The slab is Mo64, with its lowest 32 atoms held, in a cell of 1.12 nm² by 25 Å, with a dipole correction. Its k-mesh is 2×2 shifted for structures and 3×3 for energies, which are extrapolated from a Gaussian smearing of 0.2 eV. Each energy had a search for lower electronic states. rev-vdW-DF2's also tested for a magnet, and the other methods have spin only where it found one. Wavenumbers are with the slab held still, so by the reduced mass the stretch of a bond to one of its atoms is too low, by up to about half where that atom is much the lighter. Reactants and products are each at their lowest found, and apart, from runs that aren't among those timed here. Atoms count as bonded within 1.22 times the sum of their covalent radii plus 0.1 Å, and hollows of different stacking aren't told apart.", "search": "The learned potential PET-MAD began 18 scans and 40 guesses with the bonds half made, and refined the lowest, which it also tried at 24 other places. Another learned potential climbed from 32 copies of the lowest tops. DFT tried 3 of the lowest paths, and a lower one may exist. Moves between sites and conformers are taken to be faster than the step. One calculator jumped between all these structures, which is the likely cause of any warning on its trajectory's energy.", "known_errors": ["Against 15 barriers of small molecules on Ru, Rh, Ir and NiAl, derived from measurements (three are those of functionals that match molecular beams, one of them RPBE), the mean absolute error was 0.41 eV (46% of the mean size) in rev-vdW-DF2, 0.50 (55%) in r²SCAN+rVV10, 0.35 (39%) in optB88-vdW and 0.16 (18%) in RPBE. On average rev-vdW-DF2 put the 7 from the gas 0.56 eV (77%) too low, the 5 splittings on the surface 0.29 eV (31%) too low and the 3 recombinations 0.28 eV (22%) too high. In rev-vdW-DF2, 29 differences between them of over 0.2 eV (0.87 on average) were 58% off, and 86% had the right sign. So rev-vdW-DF2 missed our pass mark (0.2 eV and 25%, with differences under 50% off and 85% right in sign). RPBE met it. Trends between faces are barely tested. No measured case had a halogen, a precursor or a large ligand, or was on Mo or a silicide.", "In all 26 whole reactions that were checked against tabulated enthalpies (of metal halides, carbonyls and RuO₄), all four methods put the way from the gaseous precursor to the film too far uphill, by a mean 1.6 to 1.9 eV a molecule (47% to 57% of the mean size). Their spread doesn't show this error, and how it's shared among the steps is unknown.", "A random 162 steps were searched again on PET-MAD alone, about three times as hard and from another seed. In rev-vdW-DF2 its top was over 0.1 eV lower (about 14% of a typical barrier) in 24, and that much higher in 11. Only 10 of the lower ones were converged saddles that lead to the products, and those were at most 0.5 eV lower.", "As a test of the program alone, VASP made r²SCAN+rVV10 single points on the same structures for 1099 steps of smaller fragments without spin. Its barriers differed from our DFT code's by a mean 0.004 eV (0.6% of their mean size), and by at most 0.03."], "outcome": "The top is a saddle that was converged on DFT's forces, with a negative curvature along its mode. DFT relaxations from its two sides gave the structures before and after it. Those could stop at 0.05 eV/Å, so either may be a shelf and no true minimum.", "top_above_the_reactants_eV": {"rev-vdW-DF2": 0.86, "r²SCAN+rVV10": 0.89, "optB88-vdW": 0.83, "RPBE": 0.8, "range": "0.09 eV, 11% of their mean size (0.06 eV without RPBE)"}, "reaction_energy_eV": {"rev-vdW-DF2": -0.17, "r²SCAN+rVV10": -0.14, "optB88-vdW": -0.2, "RPBE": -0.26, "range": "0.12 eV, 62% of their mean size (0.06 eV without RPBE)", "signs": "agree"}, "rates": {"about": "By transition-state theory, at kT/h over the highest in free energy of the top and the two sides, with no tunnelling, diffusion or count of equivalent paths. Where two fragments meet, a constant is per site, and is to be multiplied by both coverages. The adsorbate's atoms vibrate harmonically on a rigid slab, with imaginary modes and those under 50 cm⁻¹ raised to that, which understates the entropy of what is loosely bound.", "°C": [200, 300, 400], "forward": {"rev-vdW-DF2_zero_point_change_to_the_top_eV": -0.02, "rev-vdW-DF2_prefactor_over_the_top_at_300_°C_per_s": "4.3e+12", "log10_rate_constant_per_s": {"rev-vdW-DF2": [3.6, 5.2, 6.3], "r²SCAN+rVV10": [3.3, 5.0, 6.2], "optB88-vdW": [4.0, 5.5, 6.6], "RPBE": [4.3, 5.8, 6.8], "range": [1.0, 0.8, 0.6], "range_without_RPBE": [0.7, 0.5, 0.4]}}, "backward": {"rev-vdW-DF2_zero_point_change_to_the_top_eV": -0.03, "rev-vdW-DF2_prefactor_over_the_top_at_300_°C_per_s": "3.0e+12", "log10_rate_constant_per_s": {"rev-vdW-DF2": [1.8, 3.7, 5.0], "r²SCAN+rVV10": [1.8, 3.7, 5.0], "optB88-vdW": [1.9, 3.7, 5.1], "RPBE": [1.5, 3.4, 4.8], "range": [0.4, 0.3, 0.3], "range_without_RPBE": [0.1, 0.0, 0.1]}}}, "in_rev-vdW-DF2": {"apart": {"MoO(C6H6)*": "Mo to 4 Mo; C to 2 Mo (×3); C to 1 Mo (×3); O to 3 Mo", "Mo(C6H6)*": "Mo to 4 Mo; C to 1 Mo (×3); C to 3 Mo; C to 2 Mo (×2)", "O*": "O to 3 Mo"}, "along_the_path": {"before": {"eV_against_the_top_on_the_structures_mesh": -0.22, "parting_Mo1–O14_Å": 2.0, "bonded": "Mo to 4 Mo; C to 2 Mo (×2); C to 1 Mo (×3); C to 3 Mo; O to 2 Mo"}, "top": {"eV_against_the_top_on_the_structures_mesh": 0.0, "parting_Mo1–O14_Å": 2.7, "bonded": "Mo to 3 Mo; C to 2 Mo (×2); C to 1 Mo (×3); C to 3 Mo; O to 3 Mo"}, "after": {"eV_against_the_top_on_the_structures_mesh": -0.01, "parting_Mo1–O14_Å": 3.02, "bonded": "Mo to 3 Mo; C to 1 Mo (×4); C to 2 Mo; C to 3 Mo; O to 3 Mo"}}, "at_the_top": {"bonds_to_the_slab_Å": {"Mo1–Mo(s)": [2.35, 2.42, 2.76], "C2–Mo(s)": [2.56, 2.69], "C4–Mo(s)": [2.19], "C6–Mo(s)": [2.47, 2.53], "C8–Mo(s)": [2.16], "C10–Mo(s)": [2.47, 2.55, 2.61], "C12–Mo(s)": [2.22], "O14–Mo(s)": [2.04, 2.12, 2.13]}, "own_bonds_Å": {"C2–C4": 1.45, "C4–C6": 1.46, "Mo1–C8": 2.41, "C6–C8": 1.48, "C8–C10": 1.5, "C2–C12": 1.43, "C10–C12": 1.47}, "bader_charge_e": -2.07, "bader_charges_e": {"Mo1": 0.25, "C2": -0.16, "C4": -0.19, "C6": -0.23, "C8": -0.32, "C10": -0.28, "C12": -0.18, "O14": -1.12}, "work_function_eV": {"clean": 4.84, "with_it": 3.92}, "d_band_centre_of_the_bonded_atoms_when_clean_eV": -0.21, "largest_move_of_a_slab_atom_Å": 0.17, "wavenumbers_cm-1": "43 113 123 155 193 219 224 235 256 276 334 457 482 504 526 545 571 660 680 774 816 853 861 866 894 932 991 1004 1066 1091 1183 1218 1300 1304 1345 1388 2674 2804 2976 3022 3062 3069", "structure_Å": "Mo1 0.00 0.00 1.88; C2 1.00 5.19 2.31; H3 1.13 6.22 2.66; C4 -0.35 4.66 2.33; H5 -1.13 5.23 2.84; C6 -0.52 3.22 2.17; H7 -1.49 2.84 2.53; C8 0.62 2.29 2.29; H9 0.62 1.63 3.20; C10 1.95 2.92 1.98; H11 2.82 2.27 2.26; C12 2.15 4.34 2.30; H13 3.08 4.67 2.76; O14 -1.69 -2.02 1.30; Mo(s) 0.37 2.12 0.15; Mo(s) 1.41 -0.44 0.05; Mo(s) -1.50 -0.35 0.01; Mo(s) -0.53 4.75 0.15; Mo(s) 2.22 4.72 0.11; Mo(s) 3.17 2.12 -0.01; Mo(s) -3.18 -2.93 0.08; Mo(s) -0.40 -3.00 0.06"}}, "doubts": ["Some of these results are doubtful; see the notes after them."], "notes_on_the_results": {"doubts": ["MoO(C6H6)* has a ring that lies on the slab, and holds its Mo by only one carbon, so it's well on the way to splitting.", "Mo(C6H6)* has a ring that lies on the slab, and holds its Mo by only one carbon, so it's well on the way to splitting.", "On a rigid slab the saddle has no imaginary mode, so its lowest one is left out of the rates."]}, "run_times": ["a search for a fragment's poses with the learned potential PET-MAD (78 atoms): 814 s on 16 vCPUs (AMD EPYC).", "a search for a step's saddles with the learned potential PET-MAD (78 atoms): 1,172 s on 16 vCPUs (AMD EPYC).", "rev-vdW-DF2 search for a saddle and its ends in our DFT code, with the learned potential PET-MAD choosing the steps (78 atoms): 1,489 s on 16 vCPUs (AMD EPYC).", "rev-vdW-DF2 relaxation of a slab in our DFT code (64 atoms): 29 s on 16 vCPUs (AMD EPYC).", "rev-vdW-DF2 single point on a slab in our DFT code, with a search for lower electronic states, 3 runs (64 to 78 atoms): 20 to 450 s each on 16 vCPUs (AMD EPYC).", "r²SCAN+rVV10 single point on a slab in our DFT code, with a search for lower electronic states, 2 runs (64 to 78 atoms): 166 to 210 s each on 16 vCPUs (AMD EPYC).", "optB88-vdW single point on a slab in our DFT code, with a search for lower electronic states, 2 runs (64 to 78 atoms): 41 to 90 s each on 16 vCPUs (AMD EPYC).", "RPBE single point on a slab in our DFT code, with a search for lower electronic states, 2 runs (64 to 78 atoms): 45 to 59 s each on 16 vCPUs (AMD EPYC).", "searches for saddles and their ends with a learned potential, and not DFT (78 atoms): 14 s on one shared H100.", "rev-vdW-DF2 force constants of an adsorbate by finite differences in our DFT code, 3 runs (78 atoms): 630 to 693 s each on 16 vCPUs (AMD EPYC)."]}